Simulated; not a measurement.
{"formula": "Zr3Co8Pt", "space_group": "R3m", "property": "magnetic moments under pressure", "method": {"name": "r²SCAN, from cells of slightly less and more volume with the shape and atoms relaxed, at 0 K", "program": "dft", "known_error": "In our tests of r²SCAN on three strongly magnetic metals, the net moment's fall with pressure was within 12% of the measured one in two of them, but three times too small in YFe₂, and in 29 crystals whose d ln m/d ln V was 1 or more, another meta-GGA found no magnetic order in half, and typically differed by a factor of two in the rest."}, "notes": ["The values leave out spin–orbit coupling.", "The remaining notes are on the crystal's structure and ground state.", "r²SCAN puts the magnetic metals Cr, Fe and Co too low in energy beside many of their compounds, so one that has been made can seem unstable, most of all where that element is among its competing phases.", "r²SCAN can give a metal moments that are too large, or that the real one lacks, and can choose the wrong order."], "structure": {"cell": {"a": 4.87, "c": 23.78}, "sites": [["Zr", "3a", 0, 0, 0], ["Zr", "3a", 0, 0, 0.1301], ["Zr", "3a", 0, 0, 0.5155], ["Co", "3a", 0, 0, 0.3208], ["Co", "3a", 0, 0, 0.8186], ["Co", "9b", 0.1666, 0.8334, 0.4021], ["Co", "9b", 0.1707, 0.8293, 0.9025], ["Pt", "3a", 0, 0, 0.6347]], "relaxed_in": "r²SCAN", "starting_structure": "a calculated one from the Alexandria database"}, "values": {"log_moment_slope_with_log_volume": 1.05, "hydrostatic_bulk_modulus_GPa": 175}, "ground_state": {"method": "r²SCAN", "program": "dft", "energy_above_hull_meV_per_atom": 68, "magnetic_order": "ferromagnetic"}, "notes_on_the_results": {"notes": ["With 2% less and more volume (steps of 0.02 in ln V), and the shape and atoms relaxed, in the same magnetic order, the pressure changes by +3.66 and −3.34 GPa, which is a bulk modulus of 175 GPa. Each 1% of volume changes a by 0.34% and c by 0.32%.", "The integral of the spin density's size, which is 1.34 μB per atom, changes by −2.13% when squeezed and by +2.06% when stretched, so d ln m/d ln V is 1.05. The net moment changes by −0.165 and +0.153 μB per formula unit."]}, "run_times": {"this_property": ["r²SCAN relaxation in a fixed cell, 5 runs (12 atoms, 500 k-points, spin-polarised): from 20 s (2 steps) to 1.9 min (4 steps) on 16 vCPUs, summing to 5.8 min."]}}